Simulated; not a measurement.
{"formula": "Sc2TeO6", "space_group": "P321", "property": "infrared spectrum", "method": {"name": "r²SCAN, from the harmonic vibrations at Γ and the Born charges", "program": "dft", "known_error": "In our tests of r²SCAN on 200 measured infrared and Raman lines of 41 crystals, half of the frequencies were within 1.6% and nine in ten within 7%, soft ones worst, but no intensity was compared with a measurement."}, "notes": ["By symmetry, the optical modes are 12A1, seen in Raman spectra alone; 14A2, seen in infrared spectra alone; and 26E, seen in both Raman and infrared spectra.", "Only a few kinds of bond are examined in naming a mode's motion, so it may also stretch others.", "The lines are at their harmonic, transverse frequencies. Stability away from Γ wasn't calculated. Intensities are areas, averaged over directions and for a mole of the formula as it's written. A relative one has the largest as 100, and is null where symmetry forbids the line. Brackets give the direction of the field that is absorbed. Only the main shares of the kinetic energy are given.", "The values leave out spin–orbit coupling.", "The remaining notes are on the crystal's structure and ground state.", "The gap in r²SCAN is typically 20 to 30% too narrow, by our tests."], "values": {"infrared_active_lines": 40, "strongest_line_cm-1": 426, "its_intensity_km_per_mol": 1717, "total_intensity_km_per_mol": 8817, "highest_polar_longitudinal_frequency_cm-1": 795, "lines": [{"frequency_cm-1": 116, "symmetry": "A2 (∥ c)", "relative_intensity": 0, "raman_active": false, "kinetic_energy": "Te 64%, O 27%"}, {"frequency_cm-1": 123, "symmetry": "E (⊥ c)", "relative_intensity": 0, "raman_active": true, "kinetic_energy": "Te 45%, Sc 31%, O 24%"}, {"frequency_cm-1": 132, "symmetry": "A1", "relative_intensity": null, "raman_active": true, "kinetic_energy": "Te 57%, O 42%"}, {"frequency_cm-1": 142, "symmetry": "E (⊥ c)", "relative_intensity": 1, "raman_active": true, "kinetic_energy": "Te 52%, Sc 29%, O 19%"}, {"frequency_cm-1": 165, "symmetry": "A2 (∥ c)", "relative_intensity": 0, "raman_active": false, "kinetic_energy": "Sc 51%, O 46%"}, {"frequency_cm-1": 180, "symmetry": "E (⊥ c)", "relative_intensity": 0, "raman_active": true, "kinetic_energy": "O 66%, Sc 22%"}, {"frequency_cm-1": 180, "symmetry": "A2 (∥ c)", "relative_intensity": 8, "raman_active": false, "kinetic_energy": "Sc 69%, O 23%"}, {"frequency_cm-1": 184, "symmetry": "A1", "relative_intensity": null, "raman_active": true, "kinetic_energy": "Sc 76%, O 22%"}, {"frequency_cm-1": 201, "symmetry": "E (⊥ c)", "relative_intensity": 8, "raman_active": true, "kinetic_energy": "O 53%, Sc 40%"}, {"frequency_cm-1": 223, "symmetry": "A2 (∥ c)", "relative_intensity": 11, "raman_active": false, "kinetic_energy": "Sc 48%, O 47%"}, {"frequency_cm-1": 230, "symmetry": "E (⊥ c)", "relative_intensity": 10, "raman_active": true, "kinetic_energy": "Sc 72%, O 25%"}, {"frequency_cm-1": 246, "symmetry": "E (⊥ c)", "relative_intensity": 4, "raman_active": true, "kinetic_energy": "O 67%, Sc 30%"}, {"frequency_cm-1": 254, "symmetry": "E (⊥ c)", "relative_intensity": 4, "raman_active": true, "kinetic_energy": "O 50%, Sc 49%"}, {"frequency_cm-1": 265, "symmetry": "E (⊥ c)", "relative_intensity": 11, "raman_active": true, "kinetic_energy": "Sc 85%"}, {"frequency_cm-1": 279, "symmetry": "A1", "relative_intensity": null, "raman_active": true, "kinetic_energy": "O 73%, Te 17%"}, {"frequency_cm-1": 289, "symmetry": "E (⊥ c)", "relative_intensity": 27, "raman_active": true, "kinetic_energy": "O 53%, Sc 39%"}, {"frequency_cm-1": 299, "symmetry": "A2 (∥ c)", "relative_intensity": 17, "raman_active": false, "kinetic_energy": "Sc 59%, O 40%"}, {"frequency_cm-1": 313, "symmetry": "A1", "relative_intensity": null, "raman_active": true, "kinetic_energy": "O 52%, Sc 42%"}, {"frequency_cm-1": 313, "symmetry": "E (⊥ c)", "relative_intensity": 0, "raman_active": true, "kinetic_energy": "O 56%, Sc 36%"}, {"frequency_cm-1": 318, "symmetry": "A2 (∥ c)", "relative_intensity": 1, "raman_active": false, "kinetic_energy": "O 62%, Te 25%"}, {"frequency_cm-1": 322, "symmetry": "E (⊥ c)", "relative_intensity": 49, "raman_active": true, "kinetic_energy": "O 49%, Sc 48%"}, {"frequency_cm-1": 331, "symmetry": "E (⊥ c)", "relative_intensity": 0, "raman_active": true, "kinetic_energy": "O 60%, Sc 23%, Te 16%"}, {"frequency_cm-1": 336, "symmetry": "E (⊥ c)", "relative_intensity": 1, "raman_active": true, "kinetic_energy": "O 54%, Te 26%, Sc 19%"}, {"frequency_cm-1": 343, "symmetry": "A2 (∥ c)", "relative_intensity": 10, "raman_active": false, "kinetic_energy": "O 70%, Sc 18%"}, {"frequency_cm-1": 359, "symmetry": "A1", "relative_intensity": null, "raman_active": true, "kinetic_energy": "O 67%, Sc 32%"}, {"frequency_cm-1": 373, "symmetry": "E (⊥ c)", "relative_intensity": 17, "raman_active": true, "kinetic_energy": "O 88%"}, {"frequency_cm-1": 383, "symmetry": "A2 (∥ c)", "relative_intensity": 29, "raman_active": false, "kinetic_energy": "O 61%, Sc 34%"}, {"frequency_cm-1": 408, "symmetry": "A1", "relative_intensity": null, "raman_active": true, "kinetic_energy": "O 73%, Sc 27%"}, {"frequency_cm-1": 417, "symmetry": "A2 (∥ c)", "relative_intensity": 20, "raman_active": false, "kinetic_energy": "O 79%, Sc 21%"}, {"frequency_cm-1": 423, "symmetry": "A1", "relative_intensity": null, "raman_active": true, "kinetic_energy": "O 90%"}, {"frequency_cm-1": 426, "symmetry": "E (⊥ c)", "relative_intensity": 100, "raman_active": true, "kinetic_energy": "O 86%"}, {"frequency_cm-1": 426, "symmetry": "A2 (∥ c)", "relative_intensity": 13, "raman_active": false, "kinetic_energy": "O 58%, Sc 28%"}, {"frequency_cm-1": 444, "symmetry": "E (⊥ c)", "relative_intensity": 5, "raman_active": true, "kinetic_energy": "O 90%"}, {"frequency_cm-1": 456, "symmetry": "E (⊥ c)", "relative_intensity": 7, "raman_active": true, "kinetic_energy": "O 84%"}, {"frequency_cm-1": 480, "symmetry": "E (⊥ c)", "relative_intensity": 16, "raman_active": true, "kinetic_energy": "O 91%"}, {"frequency_cm-1": 507, "symmetry": "A1", "relative_intensity": null, "raman_active": true, "kinetic_energy": "O 98%"}, {"frequency_cm-1": 514, "symmetry": "A2 (∥ c)", "relative_intensity": 3, "raman_active": false, "kinetic_energy": "O 83%, Sc 16%"}, {"frequency_cm-1": 532, "symmetry": "E (⊥ c)", "relative_intensity": 19, "raman_active": true, "kinetic_energy": "O 86%"}, {"frequency_cm-1": 559, "symmetry": "E (⊥ c)", "relative_intensity": 18, "raman_active": true, "kinetic_energy": "O 92%"}, {"frequency_cm-1": 583, "symmetry": "A1", "relative_intensity": null, "raman_active": true, "kinetic_energy": "O 96%"}, {"frequency_cm-1": 587, "symmetry": "E (⊥ c)", "relative_intensity": 8, "raman_active": true, "kinetic_energy": "O 99%", "motion": "stretches Te–O"}, {"frequency_cm-1": 614, "symmetry": "A2 (∥ c)", "relative_intensity": 25, "raman_active": false, "kinetic_energy": "O 89%", "motion": "stretches Te–O"}, {"frequency_cm-1": 616, "symmetry": "E (⊥ c)", "relative_intensity": 0, "raman_active": true, "kinetic_energy": "O 98%", "motion": "stretches Te–O"}, {"frequency_cm-1": 627, "symmetry": "A1", "relative_intensity": null, "raman_active": true, "kinetic_energy": "O 91%", "motion": "stretches Te–O"}, {"frequency_cm-1": 645, "symmetry": "A2 (∥ c)", "relative_intensity": 27, "raman_active": false, "kinetic_energy": "O 90%", "motion": "stretches Te–O"}, {"frequency_cm-1": 653, "symmetry": "E (⊥ c)", "relative_intensity": 22, "raman_active": true, "kinetic_energy": "O 96%", "motion": "stretches Te–O"}, {"frequency_cm-1": 668, "symmetry": "E (⊥ c)", "relative_intensity": 5, "raman_active": true, "kinetic_energy": "O 92%", "motion": "stretches Te–O"}, {"frequency_cm-1": 720, "symmetry": "E (⊥ c)", "relative_intensity": 2, "raman_active": true, "kinetic_energy": "O 87%", "motion": "stretches Te–O"}, {"frequency_cm-1": 726, "symmetry": "A1", "relative_intensity": null, "raman_active": true, "kinetic_energy": "O 100%", "motion": "stretches Te–O"}, {"frequency_cm-1": 733, "symmetry": "E (⊥ c)", "relative_intensity": 10, "raman_active": true, "kinetic_energy": "O 91%", "motion": "stretches Te–O"}, {"frequency_cm-1": 739, "symmetry": "A2 (∥ c)", "relative_intensity": 3, "raman_active": false, "kinetic_energy": "O 94%", "motion": "stretches Te–O"}, {"frequency_cm-1": 780, "symmetry": "A1", "relative_intensity": null, "raman_active": true, "kinetic_energy": "O 96%", "motion": "stretches Te–O"}]}, "structure": {"cell": {"a": 8.762, "c": 4.81}, "sites": [["Sc", "3e", 0.3708, 0, 0], ["Sc", "3f", 0.7064, 0, 0.5], ["Te", "1a", 0, 0, 0], ["Te", "2d", "1/3", "2/3", 0.4972], ["O", "6g", 0.0904, 0.2098, 0.2192], ["O", "6g", 0.1244, 0.5806, 0.2735], ["O", "6g", 0.2226, 0.4562, 0.7206]], "relaxed_in": "r²SCAN", "starting_structure": "a calculated one from the Materials Project"}, "ground_state": {"method": "r²SCAN", "program": "dft", "energy_above_hull_meV_per_atom": 0, "magnetic_order": "none"}, "notes_on_the_results": {"notes": ["The Born charges, as means over directions and each element's atoms, are 4.04 for Sc, 5.30 for Te and −2.23 for O. A line's dipole needn't follow from the mean Born charges, since their principal values run from −3.21 to −1.26 for O."]}, "run_times": {"this_property": ["r²SCAN DFPT Γ-point phonons, permittivity and Born charges with their ground state (27 atoms, 36 k-points, further k-points of its own for the field's response): 86 s on 16 vCPUs (AMD EPYC)."]}}